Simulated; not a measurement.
{"property": "core-level binding energies and their shifts (XPS)", "surface": "hydroxylated bixbyite Y₂O₃(111), with 3.1 bridging OH per nm²", "species": "What this step leaves on the surface.", "step": "First ligand exchange, on hydroxylated bixbyite Y₂O₃(111), with 3.1 bridging OH per nm²: SiH₃(NiPr₂) binds at O–H and loses NiPr₂ as HNiPr₂", "equation": "O–H* + SiH₃(NiPr₂) → O–SiH₃* + HNiPr₂", "notation": "A star marks what is bound to the surface. NiPr₂ is diisopropylamido.", "molecules": ["SiH₃(NiPr₂), (diisopropylamino)silane (DIPAS)", "HNiPr₂, diisopropylamine"], "structure_from": "r²SCAN+rVV10 in our DFT code relaxed it, after a search with a learned potential. In that functional the step's energy is -1.02 eV, where a negative one is downhill. That doesn't show that the step occurs, and the product may have lower forms.", "series": ["Core levels after a step on several surfaces: SiH₃(NiPr₂) binds at X–H and loses NiPr₂ as HNiPr₂, changing the surface"], "slab": "The slab was cut from the bulk crystal, with 3 trilayers, of which the lowest is held. Water was split on it, at places that were sought with the learned potential PET-MAD and ranked in r²SCAN+rVV10. Its back has the same ending, which is held too. Here its cell has 78 O, 48 Y, 14 H and Si in all, on 1.94 nm², which makes 0.52 of the added species per nm².", "definition": "A binding energy is the energy that takes one electron out of that atom's core shell, with the other electrons relaxed and the nuclei held, as in the main line of an X-ray photoelectron spectrum (XPS). It counts from the clean face's vacuum level, with the substrate's own lines held where they are on the clean face, as spectra are aligned in practice. A measured spectrum counts from the sample's Fermi level, and so lies several eV lower, so it's the distances between the lines here, the substrate's included, that compare with one. A shift is this line less the other, so that a positive one is a higher binding energy. Its initial-state part is the change in the depth of the shell's Kohn–Sham level without a hole, and its final-state part is the rest, which is negative where the hole is better screened. Satellites, multiplets and vibrations are left out.", "method": "Plane-wave PAW DFT in VASP 6.6.1, in r²SCAN, HSE06 and PBEsol, all on that one structure, with a cutoff of 450 eV, real-space projectors, Gaussian smearing of 0.05 eV, the Γ point, and the Coulomb kernel cut off across the vacuum. The PAW files are O, Y_sv, H and Si_GW. Each energy is the difference of two self-consistent total energies, with and without the hole (ΔSCF). The hole is spherical and has no spin, and the rest of the core is frozen. The runs have no spin. The electron leaves the slab. Our own classical correction turns the thin slab, with a hole in every cell, into a thick solid with one hole. It treats the hole as a charge in a layered dielectric (after Komsa and Pasquarello, Phys. Rev. Lett. 110, 095505, 2013), whose permittivity is the slab's own answer to a field in r²SCAN. With a hole the bands' fillings are held, with few or no empty bands, so VASP's warnings of too few bands and of their order are expected. The energy is minimised until a step gains under 3 meV, or for at most 16 steps (twice, if those still gain over 30), in PBEsol from the ground state's orbitals, and then in each other functional from the last one's. That aims at the state which grows out of the ground state, though where the hole pulls an empty level down, electrons can drift into it. Charges are Bader's, from critic2, and count the hole's own. They're only a rough guide to a shift, since a hole makes its atom's basin swell, and the border between two atoms of one element moves easily. So a species' gain of Bader electrons overstates what the hole draws from the slab, most of all where its atom is bonded to the surface. A bond here is a distance within about 0.4 Å of the sum of two covalent radii. For H that is 0.3 Å, so a line's fragment may be named without an H that bridges to the surface.", "scale": "The calculation gives only differences, so each functional is made to match one measured line of each element, which no shift depends on: Si 2p3/2 at 107.1 eV in SiH4 gas (our estimate from the 107.3 eV that Ozaki et al., 2016 give for Si 2p, which we take for the doublet's centre); O 1s at 539.9 eV in H2O gas (as given by Ozaki et al., 2016); Y 3d5/2 at 155.8 eV from the Fermi level in yttrium (as given by the X-Ray Data Booklet), with HSE06 made to match r²SCAN on YCp3 gas instead. ", "known_errors": "Our lab check was on OH, water and small molecules on oxides, half of them on TiO₂. r²SCAN missed 14 measured shifts between two lines of one element in one sample by 0.30 eV on average, or 11% of their mean size (HSE06 by 0.31 eV and PBEsol by 0.29 eV), and by 1.1 at most, and had the right sign in 14 of the 14 of 0.2 eV or more. It missed 4 distances between lines of unlike elements by 0.34 eV on average, or 0.16% (HSE06 by 0.26 eV and PBEsol by 0.53 eV), and by 0.5 at most. That met our own marks. It had no case like this one, with such a species on this sort of substrate, so these values' errors may be larger. The scale of Y is set in a metallic crystal, and carries over to other materials less well. On such scales r²SCAN's binding energies of gases were off from measurements by -0.1 to +0.1 eV for Sn, -1.2 to -0.3 eV for Ti, -1.1 to -0.3 eV for Cr, +0.3 to +0.4 eV for Fe and +0.2 to +0.9 eV for Co (at most 0.3%), and no other element was tested. A distance between such a line and another element's has that error too, and shifts between like compounds should be surer. On the molecules by which we chose the PAW files, r²SCAN's shifts differed on average from those of all-electron PySCF, whose whole core relaxes, by 0.18 eV for Si (7%; 6 molecules; 0.11 eV in the final-state part alone), 0.03 eV for O (2%; 8 molecules; 0.05 eV in the final-state part alone) and 0.01 eV for Y (1%; 3 molecules; 0.03 eV in the final-state part alone). In tests on a few insulators and semiconductors, a line moved by 0.03 eV on average and 0.16 at most with the holes twice as far apart, at the same coverage (21 holes, in PBEsol); by 0.03 eV on average and 0.10 at most with a thicker slab (9 holes, in PBEsol); by 0.01 eV on average and 0.08 at most with a finer k-mesh (15 holes, in PBEsol); by 0.03 eV on average and 0.13 at most with a cutoff of 600 eV and exact projectors (9 holes, in r²SCAN). Between our thin slabs of one compound, the distance of the substrate's own lines from each other varies by up to about 0.4 eV (0.7 in SrTiO₃). No shift of a surface species from a free molecule was checked against measurements, and such a one also has the error of the face's vacuum level. The lines are for this coverage, and include the field of the species in the other cells. In three PBEsol tests outside metals, a quarter of the coverage moved a line by 0.14 to 0.37 eV, or 14 to 27% of the species' change to the vacuum level. A line also depends on its structure: bonds 0.02 Å shorter moved one molecule's Hf 4f by 0.22 eV.", "substrate": {"about": "Its own lines are of a hole on one atom near the clean slab's middle, which is only 4 Å under its outermost atoms, moved by their initial-state shifts to the mean of that element's atoms there.", "binding_energy_eV": {"Y 3d5/2": {"r²SCAN": 159.92, "HSE06": 160.01, "PBEsol": 159.85}, "O 1s": {"r²SCAN": 532.89, "HSE06": 532.81, "PBEsol": 533.15}}, "standard_deviation_of_those_atoms'_levels_in_r²SCAN_eV": {"Y": 0.16, "O": 0.09}, "electronic_permittivity_in_the_slab's_middle_in_r²SCAN": 3.9, "change_of_the_vacuum_level_from_the_clean_face's_in_r²SCAN_eV": 0.23}, "lines": [{"line": "Si 2p3/2", "atom": "Si1", "which_is": "Si in SiH3, bonded to 3 H, and to O of the surface", "atoms_like_it_with_itself": 1, "bond_lengths_ang": {"H": [1.49, 1.49, 1.52], "surface O": [1.61]}, "height_over_the_clean_face's_outermost_heavy_atom_ang": 1.4, "binding_energy_eV": {"r²SCAN": 105.59, "HSE06": 105.63, "PBEsol": 105.49}, "shifts": [{"from": "free SiH3(NiPr2)'s Si bonded to 3 H and N", "eV": {"r²SCAN": -0.82, "HSE06": -0.81, "PBEsol": -0.9}, "initial-state_part_in_r²SCAN_eV": 0.02, "final-state_part_in_r²SCAN_eV": -0.84}], "in_r²SCAN": {"bader_charge_without_and_with_the_hole_e": [2.78, 2.2], "species'_gain_of_bader_electrons_with_the_hole": 0.34, "correction_for_the_hole's_images_already_included_eV": 1.91}}, {"line": "O 1s", "atom": "O2", "which_is": "surface O bonded to 2 Y, and to Si of the species", "atoms_like_it_with_itself": 1, "bond_lengths_ang": {"Y": [2.41, 2.48], "species Si": [1.61]}, "height_over_the_clean_face's_outermost_heavy_atom_ang": 0.2, "binding_energy_eV": {"r²SCAN": 534.88, "HSE06": 534.81, "PBEsol": 534.96}, "shifts": [{"from": "the substrate's own line", "eV": {"r²SCAN": 1.98, "HSE06": 2.0, "PBEsol": 1.81}, "initial-state_part_in_r²SCAN_eV": 1.09, "final-state_part_in_r²SCAN_eV": 0.89}], "in_r²SCAN": {"bader_charge_without_and_with_the_hole_e": [-1.59, -0.9], "correction_for_the_hole's_images_already_included_eV": 1.82}}], "agreement_of_the_functionals": {"shifts_whose_sign_they_agree_on": 2, "shifts_whose_sign_they_disagree_on": 0, "their_mean_span": "0.14 eV, or 10% of the shifts' mean size"}, "clean_face's_top_atoms'_binding_energies_in_r²SCAN_eV": ["O bonded to H and 3 Y, 0.0 Å deep: 535.30", "O bonded to H and 3 Y, 0.1 Å deep: 535.96", "O bonded to 3 Y, 0.6 Å deep: 532.53", "O bonded to 4 Y, 1.8 Å deep: 532.79"], "structure": {"about": "In Å, with z along the outward normal. The atoms with lines are numbered, and the rest of the species and the slab's nearest atoms follow.", "cell_ang": [[14.966, 0.0, 0.0], [-7.483, 12.961, 0.0], [0.0, 0.0, 23.0]], "atoms": ["Si1 0.00 0.00 0.00", "O2 -0.97 -0.37 -1.23", "H -0.59 0.99 0.95", "H 1.27 0.66 -0.50", "H 0.47 -1.18 0.77", "Y -2.62 0.81 -2.52", "Y -0.59 -2.34 -2.68", "Y 1.30 1.16 -2.98", "O -2.32 -1.07 -3.52", "O 1.31 -1.07 -3.19", "O -0.83 1.73 -3.52", "O 1.26 3.28 -2.25", "H -2.39 3.24 -0.59"]}, "run_times": ["the ground state of a slab in VASP, in PBEsol and then r²SCAN and then HSE06, with its answer to a field (141 atoms): 4,822 s on 16 vCPUs (AMD EPYC).", "a core hole of a slab in VASP, in PBEsol and then r²SCAN and then HSE06, 2 runs (141 atoms): 2,794 to 3,477 s each on 16 vCPUs (AMD EPYC)."]}